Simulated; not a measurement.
{"formula": "Mg4Ag5", "space_group": "Immm", "property": "electric field gradients and quadrupole couplings", "method": {"name": "r²SCAN", "program": "dft", "known_error": "In our tests on 74 crystals, 83 quadrupole couplings of various elements lay typically 10% from the measured ones, and within 25% four times in five, though small ones can be far off."}, "notes": ["The gradients are for atoms at rest. Vzz is the tensor's principal value of largest size. A coupling is the size of eQVzz/h, for the isotope's tabulated quadrupole moment Q (Stone, IAEA, INDC(NDS)-0833, 2021). A site's number counts its element's sites in the structure's order."], "caution": "Some of these results are doubtful; see the notes after them.", "structure": {"cell": {"a": 3.401, "b": 9.604, "c": 9.991}, "sites": [["Mg", "8l", 0, 0.3351, 0.3418], ["Ag", "2a", 0, 0, 0], ["Ag", "4g", 0, 0.3392, 0], ["Ag", "4i", 0, 0, 0.3258]], "relaxed_in": "r²SCAN", "starting_structure": "a calculated one from the Alexandria database"}, "values": {"sites": {"Mg": {"Vzz_1e21_V_per_m2": 0.19, "asymmetry": 0.09, "Vzz_axis": "at 40° to its shortest bond (to Ag)", "isotope": "25Mg", "quadrupole_coupling_size_MHz": 0.915, "highest_NQR_line_MHz": 0.274}, "Ag1": {"Vzz_1e21_V_per_m2": null}, "Ag2": {"Vzz_1e21_V_per_m2": 1.01, "asymmetry": 0.6}, "Ag3": {"Vzz_1e21_V_per_m2": -0.9, "asymmetry": 0.84}}}, "ground_state": {"method": "r²SCAN", "program": "dft", "energy_above_hull_meV_per_atom": 56, "magnetic_order": "none"}, "notes_on_the_results": {"notes": ["In 10²¹ V/m², Vzz comes out as +0.59 (asymmetry 0.42) at Ag1. That isn't given as a value, since it changes much with the k-points.", "At Mg, a coarser mesh of k-points changes the gradient by 9%.", "Among the atoms of Mg, Vzz lies along 2 different directions.", "At Ag2 and Ag3, a coarser mesh of k-points may change the gradient by up to a quarter, or by 0.04 × 10²¹ V/m² where it is small.", "Where the asymmetry is near 1, Vzz's sign and axis say little."]}, "run_times": {"this_property": ["r²SCAN single point with electric field gradients, 2 runs (9 atoms): 23 s (2,592 k-points) and 24 s (1,280 k-points) on 16 vCPUs (Intel Xeon)."]}}